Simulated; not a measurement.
{"formula": "Cu2BeGeTe4", "space_group": "I-4", "property": "surface energy and band edges", "of": {"face": "(0 0 1)", "terminations": ["2 Te, with CuBe at 1.37 Å beneath it as cut", "CuGe, with 2 Te at 1.53 Å beneath it as cut"]}, "method": {"name": "r²SCAN+rVV10 on a slab", "program": "dft"}, "notes": ["The cut breaks 5.7 Cu–Te (2.55 Å) and 5.7 Ge–Te (2.63 Å) bonds per nm², for the two new faces together.", "The slab's two sides differ, so its energy and stress are their means, and any pair of numbers is in the order of the terminations.", "The slab is bare and stoichiometric. A learned potential (PET-OMat) chose its cut.", "The values leave out spin–orbit coupling.", "The remaining notes are on the crystal's structure and ground state.", "r²SCAN+rVV10 puts Cu's and Ag's filled d levels too high, so such a compound's gap is typically 0.6 to 1.1 eV too narrow, and can close.", "With spin–orbit coupling a gap in r²SCAN+rVV10 is usually too narrow, so it needn't be nearer the real one than the gap without."], "caution": "Some of these results are doubtful; see the notes after them.", "values": {"mean_surface_energy_J_per_m2": null, "ionisation_energy_eV": null, "electron_affinity_eV": null}, "structure": {"cell": {"a": 5.898, "c": 11.605}, "sites": [["Cu", "2a", 0, 0, 0], ["Cu", "2c", 0, 0.5, 0.25], ["Be", "2b", 0, 0, 0.5], ["Ge", "2d", 0, 0.5, 0.75], ["Te", "8g", 0.2371, 0.2484, 0.3821]], "relaxed_in": "r²SCAN+rVV10", "starting_structure": "a calculated one, made by putting other elements into a structure from the Materials Project or the Crystallography Open Database and relaxing it with the learned potential PET-OMat", "slab": {"atoms": 32, "thickness_A": 23.2, "surface_cell": {"a": 5.9, "b": 5.9, "gamma": 90.0}}}, "ground_state": {"method": "r²SCAN+rVV10", "program": "dft", "energy_above_hull_meV_per_atom": 10, "magnetic_order": "none"}, "notes_on_the_results": {"notes": ["As cut, the slab seems to have an electric field inside, from a polar cut or from charge that passes between its sides, and it wasn't relaxed. Another termination of this face needn't have one. Such a field tilts a slab's levels, and makes its energy depend on its thickness. So its figures are unreliable, and none is given as a value."], "on_the_method": {"known_error": "None applies, since it gives no value."}}, "run_times": {"this_property": ["The learned potential PET-OMat, first guess at the structure, which DFT may not use (8 atoms): 9 s on 4 vCPUs (AMD EPYC).", "The learned potential PET-OMat, screening and relaxations of candidate slabs, 5 runs (at most 128 atoms): from 25 s (1 face) to 5.2 min (14 faces) on 16 vCPUs, summing to 9.0 min.", "r²SCAN+rVV10 single point, 39 runs: from 20 s (16 atoms, 90 k-points) to 6.0 min (64 atoms, 50 k-points, cell with vacuum) on 16 vCPUs (AMD EPYC), summing to 78 min.", "r²SCAN+rVV10 single point, 5 runs (8 atoms): from 18 s (144 k-points) to 29 s (160 k-points) on 4 vCPUs (AMD EPYC), summing to 1.9 min.", "r²SCAN+rVV10 relaxation in a fixed cell, 11 runs (cell with vacuum): from 58 s (24 atoms, 16 k-points, 6 steps) to 5.0 min (64 atoms, 28 k-points, 5 steps) on 16 vCPUs (AMD EPYC), summing to 28 min.", "HSE06 single point with band energies (8 atoms, 75 k-points, bands at 2 k-points): 24 s on 16 vCPUs (AMD EPYC).", "HSE06 single point, 3 runs: from 30 s (8 atoms, 75 k-points) to 35 min (32 atoms, 8 k-points, cell with vacuum) on 16 vCPUs (AMD EPYC), summing to 46 min.", "HSE06 single point, 2 runs (48 atoms, cell with vacuum): 37 min (6 k-points) and 59 min (8 k-points) on 32 vCPUs (AMD EPYC).", "r²SCAN+rVV10 single point with band energies, 2 runs (8 atoms, bands at 1 k-point): 9 s (75 k-points) and 12 s (5×5×5 k-mesh) on 4 vCPUs (AMD EPYC).", "r²SCAN+rVV10 single point with band energies (64 atoms, 15 k-points, bands at 22 k-points, cell with vacuum): 4.1 min on 16 vCPUs (AMD EPYC).", "Together these used 95 vCPU-hours.", "These runs were for 9 cuts of its faces together."]}}